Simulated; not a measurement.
{"formula": "Bi3IrS6", "space_group": "P2_1/m", "property": "band gap under pressure", "method": {"name": "r²SCAN+rVV10, from cells of slightly less and more volume with the shape and atoms relaxed, at 0 K", "program": "dft", "known_error": "In our tests of r²SCAN on nine mostly stiff crystals without moments, the gap's dE/d ln V was on average 1.0 eV from the measured one and its dE/dP 7 meV per GPa, though a soft crystal's error per GPa can be many times that."}, "notes": ["Its molecules, chains or layers are only weakly bound to one another, so the modulus, and any slope per GPa, is rough.", "The slopes leave out spin–orbit coupling, which can change them.", "The remaining notes are on the crystal's structure and ground state.", "Without spin–orbit coupling, the gap in r²SCAN+rVV10 of a compound of Pb, Bi or Po can be far wider than the real one, as it is in PbTe and Bi₂Te₃.", "With spin–orbit coupling a gap in r²SCAN+rVV10 is usually too narrow, so it needn't be nearer the real one than the gap without."], "values": {"gap_slope_with_pressure_meV_per_GPa": null, "gap_slope_with_log_volume_eV": null, "least_direct_gap_slope_with_log_volume_eV": 1.1, "hydrostatic_bulk_modulus_GPa": 38.3}, "structure": {"cell": {"a": 9.532, "b": 3.801, "c": 13.475, "beta": 102.22}, "sites": [["Bi", "2e", 0.1186, 0.25, 0.1289], ["Bi", "2e", 0.3535, 0.25, 0.8883], ["Bi", "2e", 0.6385, 0.25, 0.4267], ["Ir", "2e", 0.0184, 0.25, 0.6138], ["S", "2e", 0.1158, 0.25, 0.4683], ["S", "2e", 0.4403, 0.25, 0.0931], ["S", "2e", 0.486, 0.25, 0.6886], ["S", "2e", 0.8448, 0.25, 0.0459], ["S", "2e", 0.8367, 0.25, 0.3177], ["S", "2e", 0.8725, 0.25, 0.7346]], "relaxed_in": "r²SCAN+rVV10", "starting_structure": "a calculated one from the Alexandria database"}, "ground_state": {"method": "r²SCAN+rVV10", "program": "dft", "energy_above_hull_meV_per_atom": 79, "band_gap_eV": 0.94, "band_gap_with_spin_orbit_eV": 0.72, "magnetic_order": "none"}, "notes_on_the_results": {"notes": ["With 2% less and more volume (steps of 0.02 in ln V), and the shape and atoms relaxed, the pressure changes by +0.82 and −0.71 GPa, which is a bulk modulus of 38.3 GPa. Each 1% of volume changes a by 0.35%, b by 0.12% and c by 0.46%, and the angles too.", "The r²SCAN+rVV10 gap changes by −44 meV when squeezed and by −12 meV when stretched. Those make no single slope, as the bottom of the conduction bands moves to another k-point when squeezed. The squeezed side alone gives a dE/d ln V of 2.19 eV and the stretched side −0.62, and neither counts as a result.", "The least direct gap changes by −22 meV when squeezed and by +22 meV when stretched, so its dE/d ln V is 1.10 eV and its dE/dP is −28.8 meV per GPa."]}, "run_times": {"this_property": ["r²SCAN+rVV10 relaxation in a fixed cell, 9 runs (20 atoms, 84 k-points): from 15 s (3 steps) to 48 s (7 steps) on 16 vCPUs, summing to 4.4 min.", "r²SCAN+rVV10 single point with band energies, 3 runs (20 atoms, 48 k-points, bands at 56 k-points): 12 to 28 s each on 16 vCPUs, summing to 52 s.", "Together these used 84 vCPU-minutes."]}}